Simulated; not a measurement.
{"formula": "Ba6Pd2PtAg", "space_group": "R3", "property": "relaxed structure and formation energy", "method": {"name": "r²SCAN", "program": "our DFT code", "known_error": "On alloys and other crystals with few anions or none in our tests, it missed measured formation enthalpies by 0.05 eV per atom and volumes by 1.5% on average. Its competing phases and elements may have used any of our builds. Put on one zero, their energies agreed within 0.13 meV per atom in nine of ten, but about one magnetic run in fifty ended in another state."}, "notes": ["A learned potential took the relaxation's first steps, and DFT finished it. No distortion of lower symmetry was looked for, except any that an order of spins or orbitals brings, so the crystal may be unstable against one.", "The values with spin–orbit coupling rest on a further run, with no atom moved. All the others leave it out. In our tests on six compounds, our DFT code and VASP differed by 0.01 eV per atom on average in the coupling's effect on the formation energy.", "The hull is built from a list of measured and predicted phases of these elements, in the same method. Most of those were relaxed by a learned potential and then loosely by DFT, which in a few left the potential's cell as it was.", "In our tests the cohesive energies of 22 transition metals missed by 0.4 eV per atom on average, and a compound carries its elements' errors in proportion.", "The states at the Fermi level are averaged over about 0.1 eV.", "A label such as Ba1 counts that element's sites, in the structure's order.", "The formation energy is relative to bcc Ba, fcc Pd (ferromagnetic in r²SCAN, unlike the real metal; the moments lower that metal by about 10 meV per Pd atom), fcc Pt and fcc Ag.", "Our list of phases has no other structure of this formula, so none was compared."], "values": {"formation_energy_eV_per_atom": -0.47, "energy_above_hull_meV_per_atom": 53, "cohesive_energy_eV_per_atom": 3.37, "band_gap_eV": 0.0, "states_at_fermi_level_per_eV_per_atom": 0.64, "unenhanced_sommerfeld_coefficient_mJ_per_K2_per_mol_of_atoms": 1.52, "density_g_per_cm3": 5.37, "volume_Å3_per_atom": 41.45, "magnetic_order": "none", "formation_energy_with_spin_orbit_eV_per_atom": -0.453, "band_gap_with_spin_orbit_eV": 0.0, "states_at_fermi_level_with_spin_orbit_per_eV_per_atom": 0.64, "dimensions_of_bonding": 3, "is_polar": true, "nearest_neighbours_Å": {"Ba–Pt": 3.13, "Ba–Pd": 3.2, "Ba–Ag": 3.38}, "neighbours": {"Ba1": "1 Pt at 3.15 Å, 2 Pd at 3.20 and 3.22 Å and 1 Ag at 3.38 Å", "Ba2": "1 Pt at 3.13 Å, 2 Pd at 3.22 and 3.23 Å and 1 Ag at 3.39 Å", "Pd1": "6 Ba (3 at 3.22 and 3 at 3.23 Å) [octahedron, angles 83 to 95°]", "Pd2": "6 Ba (3 at 3.20 and 3 at 3.22 Å) [octahedron, angles 86 to 92°]", "Pt": "6 Ba (3 at 3.13 and 3 at 3.15 Å) [octahedron, angles 86 to 93°]", "Ag": "6 Ba (3 at 3.38 and 3 at 3.39 Å)"}, "shortest_distances_of_other_pairs_Å": {"Pd–Ag": 3.89}, "lowest_mixture_of_other_formulas": [{"formula": "Ba2Pd", "space_group": "R3m", "share_of_atoms": 0.3, "formation_energy_eV_per_atom": -0.452, "structure_is_from": "OQMD"}, {"formula": "Ba2Pt", "space_group": "R-3m", "share_of_atoms": 0.3, "formation_energy_eV_per_atom": -0.723, "structure_is_from": "Alexandria"}, {"formula": "BaAg", "space_group": "Pnma", "share_of_atoms": 0.2, "formation_energy_eV_per_atom": -0.267, "structure_is_from": "the Materials Project"}, {"formula": "BaPd", "space_group": "P6_3/mmc", "share_of_atoms": 0.2, "formation_energy_eV_per_atom": -0.589, "structure_is_from": "the Materials Project"}], "energy_above_that_mixture_meV_per_atom": 53}, "structure": {"cell": {"a": 7.965, "c": 22.63}, "sites": [["Ba", "9b", -0.0003, 0.3326, 0], ["Ba", "9b", 0.0339, 0.6871, 0.8275], ["Pd", "3a", 0, 0, 0.2529], ["Pd", "3a", 0, 0, 0.7459], ["Pt", "3a", 0, 0, 0.0755], ["Ag", "3a", 0, 0, 0.5739]], "relaxed_in": "r²SCAN", "before_relaxation": {"source": "a calculated one from the Alexandria database", "space_group": "R3", "cell": {"a": 8.048, "c": 22.753}, "sites": [["Ba", "9b", 0.0001, 0.3322, 0], ["Ba", "9b", 0.0326, 0.6865, 0.8277], ["Pd", "3a", 0, 0, 0.2528], ["Pd", "3a", 0, 0, 0.746], ["Pt", "3a", 0, 0, 0.0758], ["Ag", "3a", 0, 0, 0.5745]]}}, "notes_on_the_results": {"notes": ["No lower state came from starting with parallel spins. The relaxation ended with a net 0.07 μB in its cell of 10 atoms, which counts as only a trace, so the final run had no spin."]}, "run_times": {"relaxation_and_ground_state": ["The learned potential PET-MAD, first guess at the structure, which DFT may not use (10 atoms): 13 s on 4 vCPUs (AMD EPYC).", "Our DFT code, r²SCAN single point, 2 runs (10 atoms): 18 s (98 k-points, light settings) and 34 s (25 k-points, spin-polarised) on 4 vCPUs (AMD EPYC).", "Our DFT code, r²SCAN single point, 2 runs (10 atoms, 98 k-points, spin-polarised, light settings): 12 to 15 s each on 16 vCPUs (AMD EPYC).", "Our DFT code, r²SCAN relaxation, 2 runs (10 atoms): 25 s (245 k-points, 4 steps) and 59 s (100 k-points, spin-polarised, 5 steps) on 16 vCPUs (AMD EPYC).", "Our DFT code, r²SCAN single point with band energies (10 atoms, 5×5×5 k-mesh, bands at 112 k-points): 23 s on 16 vCPUs (AMD EPYC).", "Our DFT code, r²SCAN single point with density of states (10 atoms, 4×4×4 k-mesh, 8×8×8 k-mesh for the density of states): 17 s on 16 vCPUs (AMD EPYC).", "Our DFT code, r²SCAN+SOC single point with density of states (10 atoms, 4×4×4 k-mesh, 8×8×8 k-mesh for the density of states): 62 s on 16 vCPUs (AMD EPYC).", "Together these used 61 vCPU-minutes."]}}